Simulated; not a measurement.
{"formula": "ScAu4ZnAl2", "space_group": "R-3m", "property": "Bader charges", "method": {"name": "r²SCAN, with Bader's analysis of the density", "program": "our DFT code", "known_error": "In our tests on over 100 crystals, our DFT code's and VASP's mean charges of an element differed by 0.01 e in the median, and by about 0.3 e at most, in perchlorates, where our DFT code's match a calculation with all the electrons."}, "notes": ["Sites are numbered by element in the order of the structure's list, and are given only where an element's atoms differ by 0.05 e or more.", "A Bader charge is not an oxidation state: in a salt it's usually smaller, and in an alloy it also counts how the atoms share the space.", "Our own script averages the atoms' charges, and gives any maximum of the density on a bond between two like atoms of a non-metal or metalloid to those atoms.", "Electrons between the atoms, as in an electride, count as an atom's unless the density has a maximum there.", "The values leave out spin–orbit coupling."], "values": {"mean_charges_e": {"Sc": 1.65, "Au": -1.41, "Zn": 0.63, "Al": 1.68}, "charges_of_unlike_sites_e": {"Au1": -1.09, "Au2": -1.74}, "mean_basin_volumes_Å3": {"Sc": 10.9, "Au": 24.4, "Zn": 11.0, "Al": 8.2}}, "structure": {"cell": {"a": 4.42, "c": 24.117}, "sites": [["Sc", "3a", 0, 0, 0], ["Au", "6c", 0, 0, 0.1291], ["Au", "6c", 0, 0, 0.3889], ["Zn", "3b", 0, 0, 0.5], ["Al", "6c", 0, 0, 0.2493]], "relaxed_in": "r²SCAN", "starting_structure": "a calculated one from the Alexandria database"}, "ground_state": {"method": "r²SCAN", "program": "our DFT code", "energy_above_hull_meV_per_atom": 86, "magnetic_order": "none"}, "run_times": {"this_property": ["Our DFT code, r²SCAN single point with Bader charges (8 atoms, 864 k-points): 24 s on 4 vCPUs (AMD EPYC)."]}}